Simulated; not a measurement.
{"formula": "Bi2CuMnO6", "space_group": "C2/m", "property": "orbital make-up of the electronic states", "method": {"name": "r²SCAN+U (U = 3 eV on Cu and 1.7 eV on Mn), with Löwdin's projections of the states", "program": "our DFT code", "known_error": "In our tests on eleven compounds of Cr to Ni, VASP's U, which acts on other orbitals than our DFT code's, gave the d states 1 to 9 points more of the valence edge, in one made the lowest empty state another band's, and moved the d states' centre up by up to 0.4 eV and the anion's p down by up to 0.6 in the five where those were compared, while another choice of orbitals often changes a share by 10 to 60% of itself."}, "notes": ["Our DFT code projects the states on free atoms' orbitals, made orthogonal by Löwdin's method, and our own script averages over energy, so counts and shares are approximate.", "A shell's centre is the mean energy of the middle 80% of its filled states, over all its element's atoms, and its marks are the means around their 10% and 90% points. Its count includes its share of the bonds, so a formally empty shell has one too.", "What a shell has below the lowest energy that is counted, as in the 2s bands of N, O and F, is left out, so its count can be short.", "Energies are from the valence-band top, and states are counted down to −12 eV, or −17 for Bi 6s. A shell may have gaps between its marks, so its centre is a mean and needn't be a level. Weight in a distant band can pull a mark far out, and the centre too.", "The U lowers the filled states of the shell that it acts on and raises the empty ones, so these figures depend on its size.", "The shares of the highest filled and the lowest empty state are means over any states that are degenerate with them. Those within 0.3 eV can differ, since a flatter band nearby can outweigh that state.", "The rest of the states lies in shells that aren't named, such as most elements' outer s, or in no orbital, as between the atoms. Most metals' empty p shells aren't projected on, so their neighbours' counts and shares take in part of that weight.", "These states are calculated without spin–orbit coupling, which would split Bi 6p.", "The remaining notes are on the crystal's structure and ground state.", "In our tests on ten oxides and oxychlorides of divalent Cu, the gap in r²SCAN with a U missed measured ones by 0.4 eV on average, and was from 1.0 too narrow to 0.4 too wide.", "r²SCAN+U can choose the wrong magnetic order, or give one to a crystal that really has none.", "Where Cu is beyond divalent, the gap and the moments can be false: r²SCAN with a U gave both to LaCuO₃, whose films are paramagnetic metals (Wang et al., arXiv:2504.07369, 2025)."], "caution": "The crystal's structure or ground state is in some doubt; see the notes after the results.", "structure": {"cell": {"a": 9.879, "b": 5.294, "c": 5.118, "beta": 114.85}, "sites": [["Bi", "4i", 0.2485, 0, 0.7277], ["Cu", "2a", 0, 0, 0], ["Mn", "2d", 0, 0.5, 0.5], ["O", "4i", 0.3056, 0, 0.2037], ["O", "8j", 0.0709, 0.2546, 0.3074]], "relaxed_in": "r²SCAN+U (U = 3 eV on Cu and 1.7 eV on Mn)", "starting_structure": "a calculated one from the Alexandria database"}, "values": {"filled_shells": {"Bi 6s": {"electrons_per_atom": 1.8, "centre_eV": -8.51, "lower_mark_eV": -10.1, "upper_mark_eV": -0.9}, "Bi 6p": {"electrons_per_atom": 1.3, "centre_eV": -4.02, "lower_mark_eV": -6.0, "upper_mark_eV": -1.7}, "Cu 3d": {"electrons_per_atom": 9.2, "centre_eV": -4.06, "lower_mark_eV": -5.9, "upper_mark_eV": -2.3}, "Mn 3d": {"electrons_per_atom": 4.8, "centre_eV": -4.22, "lower_mark_eV": -6.1, "upper_mark_eV": -1.6}, "O 2p": {"electrons_per_atom": 5.0, "centre_eV": -3.1, "lower_mark_eV": -6.0, "upper_mark_eV": -0.9}}, "shares_within_0.3_eV_of_the_valence_band_top_percent": {"O 2p": 74, "Bi 6s": 14, "Mn 3d": 4, "Cu 3d": 4, "Bi 6p": 2, "the rest": 2}, "shares_within_0.3_eV_of_the_conduction_band_bottom_percent": {"Cu 3d": 43, "O 2p": 29, "Mn 3d": 18, "Bi 6p": 2, "Bi 6s": 1, "the rest": 7}, "shares_of_the_highest_filled_state_percent": {"O 2p": 77, "Bi 6s": 13, "Cu 3d": 4, "Mn 3d": 3, "Bi 6p": 2, "the rest": 1}, "shares_of_the_lowest_empty_state_percent": {"Cu 3d": 40, "O 2p": 27, "Mn 3d": 21, "Bi 6p": 3, "Bi 6s": 1, "the rest": 8}}, "ground_state": {"method": "r²SCAN+U", "program": "our DFT code", "energy_above_hull_meV_per_atom": 74, "magnetic_order": "antiferromagnetic"}, "notes_on_the_results": {"notes": ["The remaining notes are on the crystal's structure and ground state.", "The electrons with a U may settle in several states, and this is the lowest that a search found in this cell."]}, "run_times": {"this_property": ["Our DFT code, r²SCAN+U single point with density of states (20 atoms, 6×6×6 k-mesh, 13×13×13 k-mesh for the density of states, spin-polarised): 8.5 min on 16 vCPUs (AMD EPYC)."]}}